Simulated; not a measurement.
{"formula": "Hf4Fe3Ir", "space_group": "Pmmm", "property": "magnetic ground state among collinear orders", "method": {"name": "r²SCAN", "program": "dft", "known_error": "On metals of V to Ni other than oxides and halides in our tests, it told rightly whether a magnet has a net moment or is an antiferromagnet in 82 of 96, made strong magnets' net moments 14% too large on average, and gave moments to 13 of 22 that have no magnetic order. Its competing phases and elements may have used any of our builds. Put on one zero, their energies agreed within 0.13 meV per atom in nine of ten, but about one magnetic run in fifty ended in another state."}, "notes": ["The moments are spins alone, and a site's is that within a sphere whose radius is about 0.4 of its atom's shortest bond.", "A label such as Hf3 counts that element's sites, in the structure's order.", "The values with spin–orbit coupling rest on a further run, with no atom moved and the spins started along c. All the others leave it out.", "r²SCAN puts the magnetic metals Cr, Fe and Co too low in energy beside many of their compounds, so one that has been made can seem unstable, most of all where that element is among its competing phases.", "Plain r²SCAN's moments in the antiferromagnetic metals that we tested were about right where the measured ones are large, but 1 to 2 μB too high where those are about 2 μB or less. Plain r²SCAN also gives moments, small or large, to many metals that have no magnetic order."], "caution": "Some of these results are doubtful; see the notes after them.", "values": {"magnetic_order": "antiferromagnetic", "kind_of_order_is_decided_in_this_method": true, "net_moment_μB_per_formula_unit": 0.0, "site_moments_μB": {"Hf3": [0.07, -0.07], "Fe1": [1.19, -1.19], "Fe2": [1.38, -1.38], "Ir": [0.08, -0.08]}, "with_spin_orbit": {"sizes_of_spin_moments_μB": {"Fe": {"from": 1.22, "to": 1.41}}}, "without_it_on_the_same_k_points": {"sizes_of_spin_moments_μB": {"Fe": {"from": 1.22, "to": 1.4}}}, "list_of_orders": [{"order": "the ground state's order (spins opposed in none of the Fe1–Fe1 pairs at 3.18 Å, half of the Fe1–Fe2 pairs at 3.19 Å, all of the Fe2–Fe2 pairs at 4.46 Å, all of the Fe1–Fe1 pairs at 4.51 Å and all of the Fe2–Fe2 pairs at 4.51 Å)", "energy_meV_per_magnetic_atom": -11.5}, {"order": "spins opposed in all of the Fe1–Fe1 pairs at 3.18 Å, none of the Fe1–Fe2 pairs at 3.19 Å, none of the Fe2–Fe2 pairs at 4.46 Å, none of the Fe1–Fe1 pairs at 4.51 Å and none of the Fe2–Fe2 pairs at 4.51 Å", "energy_meV_per_magnetic_atom": -4.2}, {"order": "parallel spins", "energy_meV_per_magnetic_atom": 0}]}, "structure": {"cell": {"a": 3.199, "b": 4.494, "c": 8.943}, "sites": [["Hf", "1a", 0, 0, 0], ["Hf", "1c", 0, 0, 0.5], ["Hf", "2r", 0, 0.5, 0.2411], ["Fe", "1f", 0.5, 0.5, 0], ["Fe", "2s", 0.5, 0, 0.2508], ["Ir", "1h", 0.5, 0.5, 0.5]], "relaxed_in": "r²SCAN", "starting_structure": "a calculated one from the Alexandria database"}, "ground_state": {"method": "r²SCAN", "program": "dft", "energy_above_hull_meV_per_atom": 68}, "notes_on_the_results": {"notes": ["By their coarse meshes of k-points, the list's energies can be several meV off.", "Spins are opposed in half of the Fe1–Fe2 pairs at 3.18 Å and in none of the Fe1–Fe1 pairs at 3.20 Å. The spins form alternating (012) layers, 3.2 Å apart.", "This is the lowest state found from 23 collinear starts. The list's distances and energies, per Fe, are from rougher runs with fewer k-points, on the structure relaxed from parallel spins. With the two compared states relaxed and with the full k-points, this state lies 18.1 meV per Fe below parallel spins. The list leaves out further states, from +18.6 up.", "In its magnetic order, a distortion strains the crystal by up to 0.9% and shifts atoms by up to 0.01 Å, which is averaged out in the structure that is given."]}}